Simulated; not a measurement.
{"formula": "TbFe5P3", "space_group": "Pnma", "property": "magnetic ground state among collinear orders", "method": {"name": "r²SCAN", "program": "our DFT code", "known_error": "On metals of V to Ni other than oxides and halides in our tests, it told rightly whether a magnet has a net moment or is an antiferromagnet in 82 of 96, made strong magnets' net moments 14% too large on average, and gave moments to 13 of 22 that have no magnetic order. Its competing phases and elements may have used any of our builds. Put on one zero, their energies agreed within 0.13 meV per atom in nine of ten, but about one magnetic run in fifty ended in another state."}, "notes": ["The moments are spins alone, and a site's is that within a sphere whose radius is about 0.4 of its atom's shortest bond.", "A label such as Fe1 counts that element's sites, in the structure's order.", "Tb is calculated as trivalent, with its 4f electrons held in the core, so their moment and levels are left out. Its PAW file is pslibrary's, regenerated with an added f projector that was set by agreement with VASP.", "r²SCAN puts the magnetic metals Cr, Fe and Co too low in energy beside many of their compounds, so one that has been made can seem unstable, most of all where that element is among its competing phases.", "Plain r²SCAN's moments in the antiferromagnetic metals that we tested were about right where the measured ones are large, but 1 to 2 μB too high where those are about 2 μB or less. Plain r²SCAN also gives moments, small or large, to many metals that have no magnetic order."], "caution": "Some of these results are doubtful; see the notes after them.", "values": {"magnetic_order_without_4f_moments": "antiferromagnetic", "kind_of_order_is_decided_in_this_method": true, "net_moment_without_4f_moments_μB_per_formula_unit": 0.0, "site_moments_without_4f_moments_μB": {"Fe1": [2.53, -2.53], "Fe2": [2.47, -2.47], "Fe3": [2.25, -2.25], "Fe4": [2.91, -2.91], "Fe5": [2.57, -2.57], "P1": [0.03, -0.03]}, "list_of_orders": [{"order": "the ground state's order (spins opposed in none of the Fe3–Fe3 pairs at 2.54 Å, none of the Fe2–Fe3 pairs at 2.54 Å, none of the Fe1–Fe2 pairs at 2.59 Å, none of the Fe4–Fe5 pairs at 2.76 Å and all of the Fe3–Fe4 pairs at 2.80 Å)", "energy_meV_per_magnetic_atom": -90}, {"order": "spins opposed in none of the Fe3–Fe3 pairs at 2.54 Å, all of the Fe2–Fe3 pairs at 2.54 Å, none of the Fe1–Fe2 pairs at 2.59 Å, none of the Fe4–Fe5 pairs at 2.76 Å and all of the Fe3–Fe4 pairs at 2.80 Å", "energy_meV_per_magnetic_atom": -21}, {"order": "parallel spins", "energy_meV_per_magnetic_atom": 0}, {"order": "spins opposed in all of the Fe3–Fe3 pairs at 2.54 Å, none of the Fe2–Fe3 pairs at 2.54 Å, none of the Fe1–Fe2 pairs at 2.59 Å, all of the Fe4–Fe5 pairs at 2.76 Å and none of the Fe3–Fe4 pairs at 2.80 Å", "energy_meV_per_magnetic_atom": 11.7}]}, "structure": {"cell": {"a": 12.294, "b": 3.631, "c": 10.752}, "sites": [["Tb", "4c", 0.2078, 0.25, 0.0874], ["Fe", "4c", 0.1829, 0.25, 0.7897], ["Fe", "4c", 0.1899, 0.25, 0.3805], ["Fe", "4c", 0.4353, 0.25, 0.9636], ["Fe", "4c", 0.4764, 0.25, 0.2201], ["Fe", "4c", 0.4966, 0.25, 0.5895], ["P", "4c", 0.1155, 0.25, 0.5879], ["P", "4c", 0.3786, 0.25, 0.7632], ["P", "4c", 0.3799, 0.25, 0.4115]], "relaxed_in": "r²SCAN", "starting_structure": "a calculated one from the Materials Project"}, "ground_state": {"method": "r²SCAN", "program": "our DFT code", "energy_above_hull_meV_per_atom": 16}, "notes_on_the_results": {"notes": ["By their coarse meshes of k-points, the list's energies can be several meV off.", "Spins are parallel out to 2.77 Å, and opposed in all of the Fe3–Fe4 pairs at 2.80 Å and in all of the Fe2–Fe4 pairs at 2.84 Å.", "This is the lowest state found from 70 collinear starts. The list's distances and energies, per Fe, are from rougher runs with fewer k-points, on one structure close to the final one. With the two compared states relaxed and with the full k-points, this state lies 53 meV per Fe below the state whose large Fe spins are parallel. The list leaves out further states, from +8.9 up."]}}